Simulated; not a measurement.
{"series": "Al(N(CH3)2)(CH3)* → Al(CH3)* + N(CH3)2*, on the clean faces of conductors", "what_changes": "the face", "about": "These values are gathered from the members' own records, and the series may have further members that aren't given here. A pair of members is compared in the methods that have both. The methods disagree on it if two put it in opposite orders, each by more than any stated margin, and it's otherwise too close to tell if one is within that margin. Signs are counted likewise. A percentage is null where the mean size is within the margin. Agreement between methods doesn't show that they're right.", "quantities": [{"quantity": "the reaction's energy, in eV", "methods_and_checks": ["Plane-wave PAW DFT. rev-vdW-DF2 made the structures and vibrations, from starts that learned potentials proposed, and r²SCAN+rVV10, optB88-vdW and RPBE are single points on those structures. optB88-vdW is close kin to rev-vdW-DF2, so their agreement shows little, and RPBE has no dispersion, so it binds large fragments too weakly. A star marks what is adsorbed. Each fragment is alone in its cell on a clean face, where a film that grows is crowded and rough. Energies are electronic, with no zero-point energy unless they say so. Against 9 binding energies of H, O and small molecules on Ru, Rh and Ir, derived from measurements, the mean absolute error was 0.33 eV (29% of the mean size) in rev-vdW-DF2, 0.49 (43%) in r²SCAN+rVV10, 0.33 (29%) in optB88-vdW and 0.29 (25%) in RPBE. In rev-vdW-DF2, all of them were too strong. RPBE's error is mostly that of NH₃ and two alkanes, which it binds too weakly or not at all. In rev-vdW-DF2, 7 differences between them of over 0.2 eV (0.61 on average) were 25% off, and 100% had the right sign. So rev-vdW-DF2 missed our pass mark (0.2 eV and 25%, with differences under 50% off and 85% right in sign). Trends between faces are barely tested. No measured case had a halogen, a precursor or a large ligand, or was on Mo or a compound. In all 26 whole reactions that were checked against tabulated enthalpies (of metal halides, carbonyls and RuO₄), all four methods put the way from the gaseous precursor to the film too far uphill, by a mean 1.6 to 1.9 eV a molecule (47% to 57% of the mean size). Their spread doesn't show this error, and how it's shared among the steps is unknown."], "members": [{"member": "Al₃Sc(111)", "rev-vdW-DF2": 0.37, "r²SCAN+rVV10": 0.32, "optB88-vdW": 0.39, "RPBE": 0.34}, {"member": "Al₃Ta(110)", "rev-vdW-DF2": 0.53, "r²SCAN+rVV10": 0.61, "optB88-vdW": 0.56, "RPBE": 0.42}, {"member": "Al₃Ti(110)", "rev-vdW-DF2": 0.24, "r²SCAN+rVV10": 0.25, "optB88-vdW": 0.27, "RPBE": 0.17}, {"member": "D0₂₃-ZrAl₃(110)", "rev-vdW-DF2": -0.07, "r²SCAN+rVV10": -0.15, "optB88-vdW": -0.02, "RPBE": -0.18}, {"member": "Mo(110)", "rev-vdW-DF2": -0.22, "r²SCAN+rVV10": -0.24, "optB88-vdW": -0.19, "RPBE": -0.22}, {"member": "Mo(111)", "rev-vdW-DF2": 0.08, "r²SCAN+rVV10": 0.02, "optB88-vdW": 0.13, "RPBE": 0.21}, {"member": "Mo(321)", "rev-vdW-DF2": -0.7, "r²SCAN+rVV10": -0.77, "optB88-vdW": -0.67, "RPBE": -0.76}, {"member": "W(110)", "rev-vdW-DF2": -0.23, "r²SCAN+rVV10": -0.27, "optB88-vdW": -0.17, "RPBE": -0.22}, {"member": "γ-TiAl(110)", "rev-vdW-DF2": 0.19, "r²SCAN+rVV10": 0.23, "optB88-vdW": 0.21, "RPBE": 0.19}], "agreement": {"margin": 0.05, "all methods but RPBE": {"on_each_member's_sign": {"agree": 7, "disagree": 0, "too_close_to_tell": 2}, "on_each_pair's_order": {"agree": 34, "disagree": 0, "too_close_to_tell": 2}}, "all methods": {"on_each_member's_sign": {"agree": 7, "disagree": 0, "too_close_to_tell": 2}, "on_each_pair's_order": {"agree": 30, "disagree": 0, "too_close_to_tell": 6}}, "r²SCAN+rVV10 against rev-vdW-DF2": {"on_each_member's_sign": {"agree": 8, "disagree": 0, "too_close_to_tell": 1}, "on_each_pair's_order": {"agree": 34, "disagree": 0, "too_close_to_tell": 2}, "mean_difference": -0.0211, "mean_absolute_difference_as_percent_of_the_mean_size": 17.1, "mean_absolute_difference_in_changes_between_members_as_percent_of_their_mean_size": 14.4}, "optB88-vdW against rev-vdW-DF2": {"on_each_member's_sign": {"agree": 8, "disagree": 0, "too_close_to_tell": 1}, "on_each_pair's_order": {"agree": 34, "disagree": 0, "too_close_to_tell": 2}, "mean_difference": 0.0356, "mean_absolute_difference_as_percent_of_the_mean_size": 12.2, "mean_absolute_difference_in_changes_between_members_as_percent_of_their_mean_size": 3.7}, "RPBE against rev-vdW-DF2": {"on_each_member's_sign": {"agree": 9, "disagree": 0}, "on_each_pair's_order": {"agree": 30, "disagree": 0, "too_close_to_tell": 6}, "mean_difference": -0.0267, "mean_absolute_difference_as_percent_of_the_mean_size": 19.8, "mean_absolute_difference_in_changes_between_members_as_percent_of_their_mean_size": 19.2}}}, {"quantity": "the barrier, as the rise from the reactants to the highest of them, the top and the products, in eV", "methods_and_checks": ["Plane-wave PAW DFT. rev-vdW-DF2 made the structures and vibrations, from starts that learned potentials proposed, and r²SCAN+rVV10, optB88-vdW and RPBE are single points on those structures. optB88-vdW is close kin to rev-vdW-DF2, so their agreement shows little, and RPBE has no dispersion, so it binds large fragments too weakly. A star marks what is adsorbed. Each fragment is alone in its cell on a clean face, where a film that grows is crowded and rough. Energies are electronic, with no zero-point energy unless they say so. Against 15 barriers of small molecules on Ru, Rh, Ir and NiAl, derived from measurements (three are those of functionals that match molecular beams, one of them RPBE), the mean absolute error was 0.41 eV (46% of the mean size) in rev-vdW-DF2, 0.50 (55%) in r²SCAN+rVV10, 0.35 (39%) in optB88-vdW and 0.16 (18%) in RPBE. On average rev-vdW-DF2 put the 7 from the gas 0.56 eV (77%) too low, the 5 splittings on the surface 0.29 eV (31%) too low and the 3 recombinations 0.28 eV (22%) too high. In rev-vdW-DF2, 29 differences between them of over 0.2 eV (0.87 on average) were 58% off, and 86% had the right sign. So rev-vdW-DF2 missed our pass mark (0.2 eV and 25%, with differences under 50% off and 85% right in sign). RPBE met it. Trends between faces are barely tested. No measured case had a halogen, a precursor or a large ligand, or was on Mo or a silicide. In all 26 whole reactions that were checked against tabulated enthalpies (of metal halides, carbonyls and RuO₄), all four methods put the way from the gaseous precursor to the film too far uphill, by a mean 1.6 to 1.9 eV a molecule (47% to 57% of the mean size). Their spread doesn't show this error, and how it's shared among the steps is unknown."], "members": [{"member": "Al₃Sc(111)", "note": "On a rigid slab the saddle has no imaginary mode, so its lowest one is left out of the rates.", "rev-vdW-DF2": 0.72, "r²SCAN+rVV10": 0.75, "optB88-vdW": 0.73, "RPBE": 0.58}, {"member": "Al₃Ta(110)", "rev-vdW-DF2": 0.95, "r²SCAN+rVV10": 1.04, "optB88-vdW": 0.96, "RPBE": 0.88}, {"member": "Al₃Ti(110)", "rev-vdW-DF2": 0.78, "r²SCAN+rVV10": 0.85, "optB88-vdW": 0.79, "RPBE": 0.71}, {"member": "D0₂₃-ZrAl₃(110)", "rev-vdW-DF2": 0.72, "r²SCAN+rVV10": 0.78, "optB88-vdW": 0.73, "RPBE": 0.59}, {"member": "Mo(110)", "rev-vdW-DF2": 0.29, "r²SCAN+rVV10": 0.32, "optB88-vdW": 0.31, "RPBE": 0.29}, {"member": "Mo(111)", "rev-vdW-DF2": 0.46, "r²SCAN+rVV10": 0.54, "optB88-vdW": 0.46, "RPBE": 0.35}, {"member": "Mo(321)", "rev-vdW-DF2": 0.12, "r²SCAN+rVV10": 0.14, "optB88-vdW": 0.13, "RPBE": 0.05}, {"member": "W(110)", "rev-vdW-DF2": 0.3, "r²SCAN+rVV10": 0.31, "optB88-vdW": 0.32, "RPBE": 0.29}, {"member": "γ-TiAl(110)", "rev-vdW-DF2": 0.71, "r²SCAN+rVV10": 0.79, "optB88-vdW": 0.71, "RPBE": 0.65}], "agreement": {"margin": 0.05, "all methods but RPBE": {"on_each_member's_sign": {"agree": 9, "disagree": 0}, "on_each_pair's_order": {"agree": 32, "disagree": 0, "too_close_to_tell": 4}}, "all methods": {"on_each_member's_sign": {"agree": 8, "disagree": 0, "too_close_to_tell": 1}, "on_each_pair's_order": {"agree": 32, "disagree": 0, "too_close_to_tell": 4}}, "r²SCAN+rVV10 against rev-vdW-DF2": {"on_each_member's_sign": {"agree": 9, "disagree": 0}, "on_each_pair's_order": {"agree": 32, "disagree": 0, "too_close_to_tell": 4}, "mean_difference": 0.0522, "mean_absolute_difference_as_percent_of_the_mean_size": 9.3, "mean_absolute_difference_in_changes_between_members_as_percent_of_their_mean_size": 10.9}, "optB88-vdW against rev-vdW-DF2": {"on_each_member's_sign": {"agree": 9, "disagree": 0}, "on_each_pair's_order": {"agree": 32, "disagree": 0, "too_close_to_tell": 4}, "mean_difference": 0.01, "mean_absolute_difference_as_percent_of_the_mean_size": 1.8, "mean_absolute_difference_in_changes_between_members_as_percent_of_their_mean_size": 2.4}, "RPBE against rev-vdW-DF2": {"on_each_member's_sign": {"agree": 8, "disagree": 0, "too_close_to_tell": 1}, "on_each_pair's_order": {"agree": 32, "disagree": 0, "too_close_to_tell": 4}, "mean_difference": -0.0733, "mean_absolute_difference_as_percent_of_the_mean_size": 13.1, "mean_absolute_difference_in_changes_between_members_as_percent_of_their_mean_size": 17.3}}}]}